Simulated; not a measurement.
{"series": "dissociative adsorption, as the site changes (reaction: SiHCl₃(g) → SiCl₃* + H*; crystal: Si; face: (001)-2×1 with rebonded SB steps; cover of the other sites: none)", "what_changes": "the site", "about": "These values are gathered from the members' own records, and the series may have further members that aren't given here. A pair of members is compared in the methods that have both. The methods disagree on it if two put it in opposite orders, each by more than any stated margin, and it's otherwise too close to tell if one is within that margin. Signs are counted likewise. A percentage is null where the mean size is within the margin. Agreement between methods doesn't show that they're right.", "quantities": [{"quantity": "the barrier from the lowest earlier minimum on the surface to the saddle, in eV", "methods_and_checks": ["Plane-wave PAW DFT on slabs in the DFT code, with no zero-point terms. A learned potential proposed the structures, r²SCAN+rVV10 converged them, and any other method is a single point on those. This sort of step missed our check against measurements. Against 3 measured activation energies of hydrides' and HCl's sticking on Si(001) and Ge(001), with zero-point terms added and the lowest of our mechanisms for each, r²SCAN+rVV10 was off by 0.33 eV on average (98% of their mean size), and too low in each. On the same structures the error was 0.26 eV (77%) in HSE06-D3(BJ), 0.21 eV (62%) in rev-vdW-DF2, 0.19 eV (57%) in RPBE. An apparent activation energy of sticking is only a rough measure of the saddle's energy from the gas. RPBE has no dispersion term, so can put a state that dispersion binds, as it does a large adsorbed molecule, far too high. The methods' agreement is therefore also counted without it."], "members": [{"member": "at the two atoms of the upper terrace's last dimer (bare Si and bare Si)", "note": "Its own record lists a doubt.", "r²SCAN+rVV10": 0.47, "HSE06-D3(BJ)": 0.45, "rev-vdW-DF2": 0.49, "RPBE": 0.37}, {"member": "at two neighbouring rebonded atoms at a step's foot (bare Si and bare Si)", "note": "Its own record lists a doubt.", "r²SCAN+rVV10": 0.09, "HSE06-D3(BJ)": 0.13, "rev-vdW-DF2": 0.1, "RPBE": 0.17}], "agreement": {"margin": 0.03, "all methods but RPBE": {"on_each_member's_sign": {"agree": 2, "disagree": 0}, "on_each_pair's_order": {"agree": 1, "disagree": 0}}, "all methods": {"on_each_member's_sign": {"agree": 2, "disagree": 0}, "on_each_pair's_order": {"agree": 1, "disagree": 0}}, "HSE06-D3(BJ) against r²SCAN+rVV10": {"on_each_member's_sign": {"agree": 2, "disagree": 0}, "on_each_pair's_order": {"agree": 1, "disagree": 0}, "mean_difference": 0.01, "mean_absolute_difference_as_percent_of_the_mean_size": 10.7, "mean_absolute_difference_in_changes_between_members_as_percent_of_their_mean_size": 15.8}, "rev-vdW-DF2 against r²SCAN+rVV10": {"on_each_member's_sign": {"agree": 2, "disagree": 0}, "on_each_pair's_order": {"agree": 1, "disagree": 0}, "mean_difference": 0.015, "mean_absolute_difference_as_percent_of_the_mean_size": 5.4, "mean_absolute_difference_in_changes_between_members_as_percent_of_their_mean_size": 2.6}, "RPBE against r²SCAN+rVV10": {"on_each_member's_sign": {"agree": 2, "disagree": 0}, "on_each_pair's_order": {"agree": 1, "disagree": 0}, "mean_difference": -0.01, "mean_absolute_difference_as_percent_of_the_mean_size": 32.1, "mean_absolute_difference_in_changes_between_members_as_percent_of_their_mean_size": 47.4}}}, {"quantity": "the largest rise on the whole way from the reactants to the products, any desorption included, in eV", "methods_and_checks": ["Plane-wave PAW DFT on slabs in the DFT code, with no zero-point terms. A learned potential proposed the structures, r²SCAN+rVV10 converged them, and any other method is a single point on those. This sort of step missed our check against measurements. Against 3 measured activation energies of hydrides' and HCl's sticking on Si(001) and Ge(001), with zero-point terms added and the lowest of our mechanisms for each, r²SCAN+rVV10 was off by 0.33 eV on average (98% of their mean size), and too low in each. On the same structures the error was 0.26 eV (77%) in HSE06-D3(BJ), 0.21 eV (62%) in rev-vdW-DF2, 0.19 eV (57%) in RPBE. An apparent activation energy of sticking is only a rough measure of the saddle's energy from the gas. RPBE has no dispersion term, so can put a state that dispersion binds, as it does a large adsorbed molecule, far too high. The methods' agreement is therefore also counted without it."], "members": [{"member": "at the two atoms of the upper terrace's last dimer (bare Si and bare Si)", "note": "Its own record lists a doubt.", "r²SCAN+rVV10": 0.47, "HSE06-D3(BJ)": 0.45, "rev-vdW-DF2": 0.49, "RPBE": 0.55}, {"member": "at two neighbouring rebonded atoms at a step's foot (bare Si and bare Si)", "note": "Its own record lists a doubt.", "r²SCAN+rVV10": 0.09, "HSE06-D3(BJ)": 0.13, "rev-vdW-DF2": 0.1, "RPBE": 0.39}], "agreement": {"margin": 0.03, "all methods but RPBE": {"on_each_member's_sign": {"agree": 2, "disagree": 0}, "on_each_pair's_order": {"agree": 1, "disagree": 0}}, "all methods": {"on_each_member's_sign": {"agree": 2, "disagree": 0}, "on_each_pair's_order": {"agree": 1, "disagree": 0}}, "HSE06-D3(BJ) against r²SCAN+rVV10": {"on_each_member's_sign": {"agree": 2, "disagree": 0}, "on_each_pair's_order": {"agree": 1, "disagree": 0}, "mean_difference": 0.01, "mean_absolute_difference_as_percent_of_the_mean_size": 10.7, "mean_absolute_difference_in_changes_between_members_as_percent_of_their_mean_size": 15.8}, "rev-vdW-DF2 against r²SCAN+rVV10": {"on_each_member's_sign": {"agree": 2, "disagree": 0}, "on_each_pair's_order": {"agree": 1, "disagree": 0}, "mean_difference": 0.015, "mean_absolute_difference_as_percent_of_the_mean_size": 5.4, "mean_absolute_difference_in_changes_between_members_as_percent_of_their_mean_size": 2.6}, "RPBE against r²SCAN+rVV10": {"on_each_member's_sign": {"agree": 2, "disagree": 0}, "on_each_pair's_order": {"agree": 1, "disagree": 0}, "mean_difference": 0.19, "mean_absolute_difference_as_percent_of_the_mean_size": 67.9, "mean_absolute_difference_in_changes_between_members_as_percent_of_their_mean_size": 57.9}}}, {"quantity": "the saddle's energy from the gas, in eV", "methods_and_checks": ["Plane-wave PAW DFT on slabs in the DFT code, with no zero-point terms. A learned potential proposed the structures, r²SCAN+rVV10 converged them, and any other method is a single point on those. This sort of step missed our check against measurements. Against 3 measured activation energies of hydrides' and HCl's sticking on Si(001) and Ge(001), with zero-point terms added and the lowest of our mechanisms for each, r²SCAN+rVV10 was off by 0.33 eV on average (98% of their mean size), and too low in each. On the same structures the error was 0.26 eV (77%) in HSE06-D3(BJ), 0.21 eV (62%) in rev-vdW-DF2, 0.19 eV (57%) in RPBE. An apparent activation energy of sticking is only a rough measure of the saddle's energy from the gas. RPBE has no dispersion term, so can put a state that dispersion binds, as it does a large adsorbed molecule, far too high. The methods' agreement is therefore also counted without it."], "members": [{"member": "at the two atoms of the upper terrace's last dimer (bare Si and bare Si)", "note": "Its own record lists a doubt.", "r²SCAN+rVV10": 0.03, "HSE06-D3(BJ)": -0.17, "rev-vdW-DF2": 0.04, "RPBE": 0.55}, {"member": "at two neighbouring rebonded atoms at a step's foot (bare Si and bare Si)", "note": "Its own record lists a doubt.", "r²SCAN+rVV10": -0.38, "HSE06-D3(BJ)": -0.53, "rev-vdW-DF2": -0.37, "RPBE": 0.39}], "agreement": {"margin": 0.03, "all methods but RPBE": {"on_each_member's_sign": {"agree": 1, "disagree": 1}, "on_each_pair's_order": {"agree": 1, "disagree": 0}}, "all methods": {"on_each_member's_sign": {"agree": 0, "disagree": 2}, "on_each_pair's_order": {"agree": 1, "disagree": 0}}, "HSE06-D3(BJ) against r²SCAN+rVV10": {"on_each_member's_sign": {"agree": 1, "disagree": 0, "too_close_to_tell": 1}, "on_each_pair's_order": {"agree": 1, "disagree": 0}, "mean_difference": -0.175, "mean_absolute_difference_as_percent_of_the_mean_size": 85.4, "mean_absolute_difference_in_changes_between_members_as_percent_of_their_mean_size": 12.2}, "rev-vdW-DF2 against r²SCAN+rVV10": {"on_each_member's_sign": {"agree": 1, "disagree": 0, "too_close_to_tell": 1}, "on_each_pair's_order": {"agree": 1, "disagree": 0}, "mean_difference": 0.01, "mean_absolute_difference_as_percent_of_the_mean_size": 4.9, "mean_absolute_difference_in_changes_between_members_as_percent_of_their_mean_size": 0.0}, "RPBE against r²SCAN+rVV10": {"on_each_member's_sign": {"agree": 0, "disagree": 1, "too_close_to_tell": 1}, "on_each_pair's_order": {"agree": 1, "disagree": 0}, "mean_difference": 0.645, "mean_absolute_difference_as_percent_of_the_mean_size": 314.6, "mean_absolute_difference_in_changes_between_members_as_percent_of_their_mean_size": 61.0}}}, {"quantity": "the adsorption energy, in eV", "methods_and_checks": ["Plane-wave PAW DFT on slabs in the DFT code, with no zero-point terms. A learned potential proposed the structures, r²SCAN+rVV10 converged them, and any other method is a single point on those. This sort of step missed our check against measurements. Against 3 measured activation energies of hydrides' and HCl's sticking on Si(001) and Ge(001), with zero-point terms added and the lowest of our mechanisms for each, r²SCAN+rVV10 was off by 0.33 eV on average (98% of their mean size), and too low in each. On the same structures the error was 0.26 eV (77%) in HSE06-D3(BJ), 0.21 eV (62%) in rev-vdW-DF2, 0.19 eV (57%) in RPBE. An apparent activation energy of sticking is only a rough measure of the saddle's energy from the gas. RPBE has no dispersion term, so can put a state that dispersion binds, as it does a large adsorbed molecule, far too high. The methods' agreement is therefore also counted without it."], "members": [{"member": "at the two atoms of the upper terrace's last dimer (bare Si and bare Si)", "note": "Its own record lists a doubt.", "r²SCAN+rVV10": -0.45, "HSE06-D3(BJ)": -0.62, "rev-vdW-DF2": -0.45, "RPBE": 0.18}, {"member": "at two neighbouring rebonded atoms at a step's foot (bare Si and bare Si)", "note": "Its own record lists a doubt.", "r²SCAN+rVV10": -0.47, "HSE06-D3(BJ)": -0.66, "rev-vdW-DF2": -0.47, "RPBE": 0.22}], "agreement": {"margin": 0.03, "all methods but RPBE": {"on_each_member's_sign": {"agree": 2, "disagree": 0}, "on_each_pair's_order": {"agree": 0, "disagree": 0, "too_close_to_tell": 1}}, "all methods": {"on_each_member's_sign": {"agree": 0, "disagree": 2}, "on_each_pair's_order": {"agree": 0, "disagree": 1}}, "HSE06-D3(BJ) against r²SCAN+rVV10": {"on_each_member's_sign": {"agree": 2, "disagree": 0}, "on_each_pair's_order": {"agree": 0, "disagree": 0, "too_close_to_tell": 1}, "mean_difference": -0.18, "mean_absolute_difference_as_percent_of_the_mean_size": 39.1, "mean_absolute_difference_in_changes_between_members_as_percent_of_their_mean_size": null}, "rev-vdW-DF2 against r²SCAN+rVV10": {"on_each_member's_sign": {"agree": 2, "disagree": 0}, "on_each_pair's_order": {"agree": 0, "disagree": 0, "too_close_to_tell": 1}, "mean_difference": 0.0, "mean_absolute_difference_as_percent_of_the_mean_size": 0.0, "mean_absolute_difference_in_changes_between_members_as_percent_of_their_mean_size": null}, "RPBE against r²SCAN+rVV10": {"on_each_member's_sign": {"agree": 0, "disagree": 2}, "on_each_pair's_order": {"agree": 0, "disagree": 0, "too_close_to_tell": 1}, "mean_difference": 0.66, "mean_absolute_difference_as_percent_of_the_mean_size": 143.5, "mean_absolute_difference_in_changes_between_members_as_percent_of_their_mean_size": null}}}, {"quantity": "the reaction energy, in eV", "methods_and_checks": ["Plane-wave PAW DFT on slabs in the DFT code, with no zero-point terms. A learned potential proposed the structures, r²SCAN+rVV10 converged them, and any other method is a single point on those. This sort of step missed our check against measurements. Against 3 measured activation energies of hydrides' and HCl's sticking on Si(001) and Ge(001), with zero-point terms added and the lowest of our mechanisms for each, r²SCAN+rVV10 was off by 0.33 eV on average (98% of their mean size), and too low in each. On the same structures the error was 0.26 eV (77%) in HSE06-D3(BJ), 0.21 eV (62%) in rev-vdW-DF2, 0.19 eV (57%) in RPBE. An apparent activation energy of sticking is only a rough measure of the saddle's energy from the gas. RPBE has no dispersion term, so can put a state that dispersion binds, as it does a large adsorbed molecule, far too high. The methods' agreement is therefore also counted without it."], "members": [{"member": "at the two atoms of the upper terrace's last dimer (bare Si and bare Si)", "note": "Its own record lists a doubt.", "r²SCAN+rVV10": -2.33, "HSE06-D3(BJ)": -2.53, "rev-vdW-DF2": -2.16, "RPBE": -1.56}, {"member": "at two neighbouring rebonded atoms at a step's foot (bare Si and bare Si)", "note": "Its own record lists a doubt.", "r²SCAN+rVV10": -2.69, "HSE06-D3(BJ)": -2.85, "rev-vdW-DF2": -2.42, "RPBE": -1.67}], "agreement": {"margin": 0.03, "all methods but RPBE": {"on_each_member's_sign": {"agree": 2, "disagree": 0}, "on_each_pair's_order": {"agree": 1, "disagree": 0}}, "all methods": {"on_each_member's_sign": {"agree": 2, "disagree": 0}, "on_each_pair's_order": {"agree": 1, "disagree": 0}}, "HSE06-D3(BJ) against r²SCAN+rVV10": {"on_each_member's_sign": {"agree": 2, "disagree": 0}, "on_each_pair's_order": {"agree": 1, "disagree": 0}, "mean_difference": -0.18, "mean_absolute_difference_as_percent_of_the_mean_size": 7.2, "mean_absolute_difference_in_changes_between_members_as_percent_of_their_mean_size": 11.1}, "rev-vdW-DF2 against r²SCAN+rVV10": {"on_each_member's_sign": {"agree": 2, "disagree": 0}, "on_each_pair's_order": {"agree": 1, "disagree": 0}, "mean_difference": 0.22, "mean_absolute_difference_as_percent_of_the_mean_size": 8.8, "mean_absolute_difference_in_changes_between_members_as_percent_of_their_mean_size": 27.8}, "RPBE against r²SCAN+rVV10": {"on_each_member's_sign": {"agree": 2, "disagree": 0}, "on_each_pair's_order": {"agree": 1, "disagree": 0}, "mean_difference": 0.895, "mean_absolute_difference_as_percent_of_the_mean_size": 35.7, "mean_absolute_difference_in_changes_between_members_as_percent_of_their_mean_size": 69.4}}}]}